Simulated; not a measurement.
{"formula": "Ta2WRh", "space_group": "P4/mmm", "property": "plasma frequency and Fermi velocity", "method": {"name": "r²SCAN", "program": "The DFT code and BoltzTraP2 26.3.1", "known_error": "In our tests on 28 metals, its plasma frequencies missed the measured ones by 13% in the median and were mostly too high, most of all in the magnets Fe and FeSn, at 1.7 and 2.6 times the measured."}, "notes": ["BoltzTraP2 interpolated the bands from 671 irreducible k-points. The sums over the Fermi surface are at 300 K, without spin–orbit coupling. The plasma frequency is Drude's, unscreened. All electrons are taken to have one mean free path λ, which isn't calculated. Correlations that make electrons heavier are left out."], "structure": {"cell": {"a": 3.224, "c": 6.297}, "sites": [["Ta", "2g", 0, 0, 0.2473], ["W", "1c", 0.5, 0.5, 0], ["Rh", "1d", 0.5, 0.5, 0.5]], "relaxed_in": "r²SCAN", "starting_structure": "a calculated one from the Alexandria database"}, "values": {"plasma_frequency_eV": 5.03, "rms_fermi_velocity_1e5_m_per_s": 4.99, "resistivity_times_mean_free_path_1e-16_ohm_m2": 10.1, "lowest_plasma_frequency_eV": 4.88, "highest_plasma_frequency_eV": 5.11, "resistivity_times_mean_free_path_along_best_axis_1e-16_ohm_m2": 9.74, "resistivity_times_mean_free_path_along_worst_axis_1e-16_ohm_m2": 11.1}, "ground_state": {"method": "r²SCAN", "program": "dft", "energy_above_hull_meV_per_atom": 30, "magnetic_order": "none"}, "notes_on_the_results": {"notes": ["The plasma frequency is 5.11 eV in the ab plane and 4.88 along c, with a root mean square of 5.03. On their own k-mesh, these sums have 0.64 states per eV and atom at the Fermi level.", "The resistivity times λ is 9.74 × 10⁻¹⁶ Ω m² in the ab plane and 11.1 along c, with a harmonic mean of 10.1."]}, "run_times": {"this_property": ["r²SCAN single point with band energies, 5 runs (4 atoms, 648 k-points): from 7 s (bands at 108 k-points) to 12 s (bands at 671 k-points) on 4 vCPUs (AMD EPYC), summing to 46 s.", "BoltzTraP2, band interpolation and Boltzmann transport, 3 runs (4 atoms, 5 bands): from 7 s (108 irreducible k-points) to 9 s (671 irreducible k-points) on 4 vCPUs (AMD EPYC), summing to 24 s.", "Together these used 4.7 vCPU-minutes."]}}